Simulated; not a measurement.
{"formula": "ZrMn", "space_group": "Fd-3m", "property": "electric field gradients and quadrupole couplings", "method": {"name": "r²SCAN", "program": "dft", "known_error": "In our tests on 74 crystals, none a known magnet or with a U, 83 quadrupole couplings lay typically 10% from the measured ones, but small ones can be far off, and in four salts with nearly degenerate d orbitals Fe's Mössbauer splittings were mostly 1.6 to 3 times too large."}, "notes": ["The gradients are for atoms at rest. Vzz is the tensor's principal value of largest size. A coupling is the size of eQVzz/h, for the isotope's tabulated quadrupole moment Q (Stone, IAEA, INDC(NDS)-0833, 2021). A site's number counts its element's sites in the structure's order.", "The remaining notes are on the crystal's structure and ground state.", "r²SCAN can give a metal moments that are too large, or that the real one lacks, and can choose the wrong order.", "r²SCAN's large moments on Mn made several metals' volumes over 5% too large in our tests."], "caution": "Some of these results are doubtful; see the notes after them.", "values": {"sites": {"Zr": {"Vzz_1e21_V_per_m2": 7.49, "asymmetry": 0.84, "isotope": "91Zr", "quadrupole_coupling_size_MHz": 31.9, "highest_NQR_line_MHz": 8.65}, "Mn1": {"Vzz_1e21_V_per_m2": 1.86, "asymmetry": 0.17, "isotope": "55Mn", "quadrupole_coupling_size_MHz": 14.9, "highest_NQR_line_MHz": 4.43}, "Mn2": {"Vzz_1e21_V_per_m2": -0.86, "asymmetry": 0.17, "isotope": "55Mn", "quadrupole_coupling_size_MHz": 6.87, "highest_NQR_line_MHz": 2.05}}}, "structure": {"origin_choice": 2, "cell": {"a": 12.127}, "sites": [["Zr", "48f", 0.4311, 0.125, 0.125], ["Mn", "16c", 0, 0, 0], ["Mn", "32e", 0.2056, 0.2056, 0.2056]], "relaxed_in": "r²SCAN", "starting_structure": "a guess, made by putting other elements into another crystal's structure, and relaxing or resizing it with learned potentials"}, "ground_state": {"method": "r²SCAN", "program": "dft", "energy_above_hull_meV_per_atom": 20, "magnetic_order": "ferrimagnetic", "kind_of_order_is_decided_in_this_method": false}, "notes_on_the_results": {"notes": ["By Löwdin's projections, Mn1's d orbitals hold 5.62 electrons, and dxy + dx²−y² − (dxz + dyz)/2 − dz² is +0.07, with z along the axis of Vzz; Mn2's d orbitals hold 5.62 electrons, and dxy + dx²−y² − (dxz + dyz)/2 − dz² is −0.04, with z along the axis of Vzz. These counts move charge from anions to cations, so they compare only between sites with like neighbours, and to about 0.03 electron. A positive imbalance makes Vzz more positive, but uneven p orbitals, which aren't counted, often outweigh it.", "At Zr, a coarser mesh of k-points may change the gradient by up to a quarter, or by 0.04 × 10²¹ V/m² where it is small.", "The gradients are those of the magnetic state, whose order, uneven filling of the orbitals or slight distortion can give a site a gradient or an asymmetry that the structure's symmetry forbids. Where it makes a site's atoms differ, the largest is given. Vzz runs from +0.72 to +1.86 at Mn1, from −0.86 to +0.84 at Mn2 and from +4.93 to +7.49 at Zr. An NQR line leaves out the hyperfine field of that order, which would split it.", "Where the asymmetry is near 1, Vzz's sign and axis say little.", "The remaining notes are on the crystal's structure and ground state.", "Learned potentials relaxed some other structures of this formula and put them higher, and DFT didn't calculate them, so one may still be lower.", "In its magnetic order, a distortion strains the crystal by up to 0.3% and shifts atoms by up to 0.07 Å, which is averaged out in the structure that is given."]}, "run_times": {"this_property": ["r²SCAN single point with electric field gradients, 2 runs (24 atoms, spin-polarised): 2.6 min (192 k-points) and 5.2 min (432 k-points) on 16 vCPUs (Intel Xeon).", "r²SCAN single point (24 atoms, 192 k-points, spin-polarised): 3.9 min on 16 vCPUs (Intel Xeon).", "Together these used 3.1 vCPU-hours."]}}